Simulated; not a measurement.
{"formula": "SnO2", "space_group": "P4_2/mnm", "property": "point defect", "of": {"defect": "Cd on Sn's site"}, "method": {"name": "DD-RSH-CAM supercell at one k-point, with the atoms relaxed from where r²SCAN left them after a search in PBEsol, and corrected for its size, with r²SCAN's changes of energy in a larger supercell of 144 atoms", "program": "VASP 6.6.1, with our DFT code for the band gap and the permittivities, and pydefect 0.10.1 for the correction", "known_error": "This sort of defect wasn't checked systematically, but donors' levels deeper than 0.1 eV were 0.4 eV from measured ones on average, and anion vacancies' 0.2 eV; those tests had no larger supercell and no relaxation in the hybrid. This method failed a later check on impurities of many sorts, though it would have passed without the cases in Ge. It missed 6 of 24 measured levels, and we allowed at most a fifth. With each missed one put at a band edge, it was off by 19% of the gap on average, and a guess of mid-gap by 28%. That leaves out 82 more, which it hadn't settled or hadn't been run for. Of the 17 in hosts other than Ge it missed 3, and was off by 14%, against that guess's 25%."}, "notes": ["Charges from 0 to −2 were calculated, in a supercell of 72 atoms whose images lie 9.5 Å apart. There, at one mean-value k-point, away from Γ, VASP relaxed twelve defect structures with PBEsol, and then, with r²SCAN, the best at each charge that the defect held. A relaxation stops, often at its first step in the second functional, once it is predicted to gain under 4 meV more in the first or 8 meV in the second, and that gain is counted. One that runs out of steps may have up to 50 meV left. The size correction (after Kumagai and Oba) uses a static permittivity of 9.6 to 11.9 by axis.", "Each charge's spin was chosen at a k-point that splits degenerate levels, and in PBEsol unless another came close there, so a higher one may be the true one. Only the nearest neighbours are listed, so longer bonds may be left out.", "In our tests on nine oxides of Zn, Cd or main-group metals, DD-RSH-CAM's gap was always wider than the measured one, by 0.7 eV on average. So this gap may be too wide, and levels may lie nearer one edge or both than is given.", "The remaining notes are on the crystal's structure and ground state.", "The gap of an oxide of Zn, Cd, In or tetravalent Sn in r²SCAN is often half the real one."], "caution": "Some of these results are doubtful; see the notes after them.", "structure": {"cell": {"a": 4.76, "c": 3.201}, "sites": [["Sn", "2a", 0, 0, 0], ["O", "4f", 0.3059, 0.3059, 0]], "relaxed_in": "r²SCAN", "starting_structure": "a measured one from the Crystallography Open Database"}, "values": {"host_band_gap_eV": 4.15, "stable_charges": [0, -1, -2], "further_charges_may_be_stable": true, "transition_levels": [{"charges": "0/-1", "above_valence_band_eV": 1.71, "below_conduction_band_eV": 2.44}, {"charges": "-1/-2", "above_valence_band_eV": 1.97, "below_conduction_band_eV": 2.18}], "capture_of_a_carrier": {"charge_before": -1, "captures": "electron", "zero_phonon_line_eV": 2.18, "relaxation_energy_eV": 0.66, "mean_phonon_energy_meV": 66, "huang_rhys_factor": 10.0, "classical_barrier_to_nonradiative_capture_eV": 0.87, "emission_peak_if_radiative_eV": 1.52, "emission_width_at_300_K_eV": 0.53}}, "ground_state": {"method": "r²SCAN", "program": "our DFT code", "energy_above_hull_meV_per_atom": 0, "magnetic_order": "none"}, "notes_on_the_results": {"notes": ["VASP then relaxed the perfect cell and four of the defect's structures in DD-RSH-CAM, on the same lattice. The perfect cell's atoms moved by up to 0.01 Å, which gained 0.01 eV, and the defect's structures were given the same moves beforehand. The valence-band top is the perfect cell's highest level, moved by r²SCAN's step from its k-point to the true top. The gap of 4.15 eV is DD-RSH-CAM's by our DFT code on r²SCAN's structure, plus the 0.01 eV by which relaxing widened it at the cell's k-point. These values leave out spin–orbit coupling, which hardly changes the ground state's gap. DD-RSH-CAM's share of exact exchange falls from 100% at short range to 24% at long range, which is the inverse of the crystal's electronic permittivity, and is half way between at 0.3 Å.", "With r²SCAN, VASP also relaxed the states that are stable or nearly so in a larger supercell, of 144 atoms whose images lie 13.5 Å apart, and corrected them likewise. That changed their energies by +0.02 eV at 0, +0.03 eV at −1 and +0.09 eV at −2. DD-RSH-CAM wasn't run in that cell, and its energies at those charges are given the same changes.", "As the Fermi level rises through the gap, the defect's charge goes from 0 to −1, then −2. (0/−1) lies 1.71 eV above the valence-band top and 2.44 eV below the conduction-band bottom. (−1/−2) lies 1.97 eV above the valence-band top and 2.18 eV below the conduction-band bottom. No positive state was found to be stable in the gap.", "Counting from the valence-band top, the study from r²SCAN's energies, in HSE06's gap of 2.8 eV, has (0/−1) at 1.30 eV; (−1/−2) at 1.77 eV. That puts (0/−1) 1.54 eV and (−1/−2) 1.07 eV below HSE06's conduction-band bottom.", "At a charge of −2, it has 6 O at 2.21 to 2.26 Å, where Sn had 6 O at 2.06 Å. At a charge of −1, with one unpaired electron and 57% of the atoms' spin on two O, it has 6 O at 2.17 to 2.24 Å, where Sn had 6 O at 2.06 Å. At a charge of 0, with two unpaired electrons and 84% of the atoms' spin on six O and one Cd, it has 6 O at 2.16 Å, where Sn had 6 O at 2.06 Å.", "The defect's own relaxation in DD-RSH-CAM gained 0.01 eV at 0, 0.03 eV at −1 and 0.03 eV at −2.", "At a charge of −1 the defect can capture an electron from the conduction-band bottom, which frees 2.18 eV. The atoms then move, by 1.2 amu^½ Å in mass-weighted distance, and give 0.66 eV to phonons, so the emission peaks at 1.52 eV. Of that relaxation, 0.31 eV is the correction for the cell's size, mostly for the ions' polarisation beyond it. The motion and its forces are only those within the cell. By the forces that set off that motion, the phonons' mean energy is 66 meV, and so the Huang–Rhys factor is 10.0. That makes the band 0.49 eV wide at half its height in the cold, and 0.53 eV at 300 K. The two states' parabolas cross 0.87 eV up, which is the classical barrier to capture without light. Any error in DD-RSH-CAM's gap passes into these energies. Stiff modes rule the phonons' mean energy, so the Huang–Rhys factor is a lower bound. This hybrid's light wasn't checked against measurement.", "No run was made at a positive charge, since the search stops where PBEsol shows no level of the defect's own for more holes, so such a state isn't ruled out.", "The functionals r²SCAN, HSE06 and DD-RSH-CAM agree that this defect can turn negative (an acceptor level), and that it is stable at a charge of 0, −1 and −2. A level counts here however deep it is, and needn't dope the crystal. Further charges may be stable in each. Of the levels that can be compared, (−1/−2) differs most: r²SCAN, HSE06 and DD-RSH-CAM put it 62%, 46% and 47% of the way up their gaps, and differ by 16% of the gap. These results aren't independent: each hybrid starts from r²SCAN's structures and spins and tries no other charge, and r²SCAN takes HSE06's band edges.", "Across a series of dopants on Sn's site in this crystal, r²SCAN, HSE06 and DD-RSH-CAM only partly agree on the trend of the levels that all three give as values. Among 12 dopants, 15 pairs of those levels have the same charges and lie at least 5% of the gap apart in some functional, and all three put 10 of these pairs in the same order. That leaves out any level that one of them doesn't settle, on which they may agree less. On whether a dopant can turn positive, negative, both or neither anywhere in the gap, they agree for 8 of the 12 whose stable charges all three give."]}, "run_times": {"this_property": ["Our DFT code, r²SCAN DFPT permittivity and Born charges with their ground state (6 atoms, 192 k-points, further k-points of its own for the field's response): 23 s on 4 vCPUs (Intel Xeon 6975P-C).", "Our DFT code, RPA@r²SCAN dielectric matrix at one q-point with its ground state (6 atoms, 8 k-points, 651 empty bands, 150 eV screening cutoff): 4 s on 4 vCPUs (AMD EPYC).", "Our DFT code, DD-RSH-CAM single point (6 atoms, 175 k-points): 8 s on 16 vCPUs (AMD EPYC).", "Our DFT code, r²SCAN single point (6 atoms, 175 k-points): 2 s on 4 vCPUs (AMD EPYC).", "Our DFT code, HSE06 single point (6 atoms, 175 k-points): 9 s on 16 vCPUs (AMD EPYC).", "Our DFT code, r²SCAN single point with band energies (6 atoms, 250 k-points, bands at 4 k-points): 5 s on 4 vCPUs (AMD EPYC).", "Our DFT code, r²SCAN DFPT Γ-point phonons, permittivity and Born charges with their ground state (6 atoms, 192 k-points, further k-points of its own for the field's response): 4 s on one H100 GPU.", "pydefect, finite-size charge corrections, 25 runs: 2 to 6 s each on 4 vCPUs (AMD EPYC), summing to 80 s.", "Its runs, timed or not, include those on the perfect crystal, and the semilocal search for the defect's structures."]}}